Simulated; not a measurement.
{"material": "amorphous SiO₂/largely crystalline HfO₂ with an oxide layer of 75% Ti and 25% V", "family": "dipole layers between amorphous silica and largely crystalline hafnia", "design": {"dopant": "V", "codopant": "Ti", "share": 75}, "added_cations_1e14_per_cm2": {"Ti": 5.44, "V": 1.81}, "method": "Learned potentials made this structure. NEP89 quenched the two films, and PET-MAD relaxed them, and then, with every mass set to 25 u, melted the middle of the stack at 5000 K, held it at 3200 K for 4.5 ps, cooled it to 1400 K in 9 ps and then to 100 K, and relaxed it. r²SCAN at 500 eV (PAW, Γ point, dipole correction) then relaxed it for up to 12 steps, towards 0.12 eV/Å. Atoms tagged 0 stayed where the potentials put them, and those tagged 2 moved as one body. The undoped stacks' and crystalline oxides' values were calculated beforehand in the DFT code, with the same PAW files. A threshold shift is the vacuum step of a blank, which is the same stack with a layer of HfO₂, less this stack's.", "check_against_measurements": "This method missed its check: for six elements, differences between mean shifts were 0.32 V off, where 0.25 was allowed and predicting no change gives 0.44. That supports a large change's direction, and not its size. The other quantities are unchecked. Measured with Ti alone, in other stacks: about +0.25 V for 1 nm of its oxide (Maeng et al., Applied Physics Letters 96, 082905, 2010). No measured shift was compared for V.", "limits": "There is no silicon channel, gate metal or fixed charge, and the layer was put at the interface by hand. The potentials have no explicit long-range electrostatics. PET-MAD's energies favour large dipoles more than r²SCAN's do, so it probably exaggerates differences between layers. The slab's free faces can set its gap. The melt's height is fixed by an assumed volume for each oxide, which the added thickness mostly repeats.", "note": "This is one small glass. Its step scatters from glass to glass by 0.6 to 1.2 V, depending on the layer, so only the mean of many is a prediction. A state's shares are as the DFT code divides it among the atoms, and another division would give other shares.", "zero_of_the_shifts": "The blank only adds HfO₂ to HfO₂, which should shift nothing, yet its vacuum step lies 0.26 ± 0.05 V from that of the stack with no layer, for an unknown cause. So the zero of these shifts is unsure by about that much, and those from the blank were mostly more negative than the measured ones. This layer's mean shift is negative from the blank and positive from the stack with no layer, so the calculation doesn't show which way it moves a threshold.", "threshold_shift_of_all_cells_V": {"mean": -0.18, "standard_error": 0.066, "cells": 126, "mean_from_the_stack_with_no_layer": 0.095}, "r2SCAN": {"vacuum_step_hafnia_less_silica_eV": -2.236, "slab_gap_eV": 2.455, "highest_filled_state_shares": {"O": 0.95, "Si": 0.02, "Hf": 0.02, "V": 0.01, "Ti": 0.01}, "lowest_empty_state_shares": {"O": 0.26, "Si": 0.0, "Hf": 0.04, "V": 0.7, "Ti": 0.0}, "threshold_shift_V": 0.412, "largest_force_left_eV_per_angstrom": 0.101, "dopants": {"Ti": {"effective_coordination_number": 4.15, "oxygen_bond_angstrom": 1.847, "share_of_its_oxygens_on_Si": 0.36, "share_of_its_oxygens_on_Hf": 0.6}, "V": {"effective_coordination_number": 3.43, "oxygen_bond_angstrom": 1.721, "share_of_its_oxygens_on_Si": 0.14, "share_of_its_oxygens_on_Hf": 0.57}}, "Si_O_Si_bridges": 42, "oxygens_on_one_Si": 12, "O_O_bonds": 0}, "structure_from_the_learned_potentials": {"cell_angstrom": [10.5, 10.5, 29.0], "elements": "O Si O O O O O O Si Si O O O Si O O O Si O O Si O O O Si Si O Si Si Si Si O O O O O O Si Si O Si O Si O O O O O Si Si O O O Si O O O Si O O Si O Si O O Si Si O O O O O Hf O O O Hf O O O O O O O O O Hf O Hf O O O O O O O Hf O O O O O Hf O Hf O O O Hf O Hf Hf Hf O O O Hf O Hf Hf O O O Hf Hf O Hf O Hf O O Hf O O O Hf O Hf Hf Hf O Hf O O V O O O Ti V O O O O O O O Ti O O O Ti O Ti O Ti O Ti O", "tags": "1100001100011111010100011011000110001000100101011100010010010101011010002121112222112222121221221112211112122222121211112112212221221111121221111111111111111111111111111", "positions_angstrom": [[1.36, 6.539, 16.531], [0.71, 1.19, 9.309], [7.84, 9.416, 5.718], [8.157, 5.403, 7.508], [1.144, 0.239, 5.965], [3.814, 4.537, 5.706], [6.182, 9.034, 10.504], [6.831, 0.867, 9.663], [5.002, 1.686, 6.241], [2.759, 5.348, 6.668], [5.724, 2.92, 5.495], [3.074, 2.094, 11.153], [4.259, 0.076, 9.789], [3.094, 0.502, 10.847], [6.662, 4.836, 12.112], [5.864, 7.294, 12.241], [7.448, 3.324, 9.016], [8.984, 7.694, 11.302], [1.737, 1.59, 8.087], [1.619, 0.212, 10.25], [8.158, 5.497, 5.88], [0.932, 2.723, 5.767], [3.029, 6.828, 6.087], [9.497, 4.775, 9.869], [8.118, 0.772, 16.928], [9.995, 9.21, 8.771], [9.806, 8.514, 10.19], [10.459, 3.87, 10.798], [6.322, 9.556, 6.284], [4.019, 7.942, 6.702], [8.679, 4.283, 8.558], [5.418, 5.785, 10.008], [7.864, 6.698, 10.642], [1.177, 5.092, 6.567], [6.14, 9.698, 7.902], [0.122, 8.522, 5.722], [5.094, 3.733, 17.735], [4.744, 5.787, 8.564], [5.435, 4.437, 5.949], [9.903, 0.354, 8.82], [6.443, 6.165, 11.224], [5.652, 0.36, 5.624], [0.051, 3.935, 6.345], [3.811, 4.401, 12.133], [9.838, 3.474, 7.74], [5.488, 2.808, 10.557], [8.956, 8.503, 7.758], [9.864, 3.88, 12.324], [0.372, 3.874, 13.606], [6.23, 2.299, 9.213], [4.578, 7.365, 8.139], [5.369, 8.294, 5.871], [9.338, 4.465, 5.391], [6.51, 8.788, 12.073], [8.583, 6.984, 5.48], [2.973, 9.179, 6.612], [0.078, 2.369, 10.209], [1.333, 9.26, 6.569], [5.412, 1.902, 7.786], [1.515, 4.368, 10.847], [9.041, 8.372, 6.136], [2.797, 3.731, 15.621], [1.845, 1.586, 6.468], [5.96, 9.857, 13.144], [5.596, 4.886, 7.512], [2.534, 3.49, 11.776], [5.811, 10.14, 9.422], [3.397, 1.702, 6.058], [10.407, 3.306, 15.035], [3.217, 5.222, 8.251], [0.969, 8.95, 8.126], [6.674, 5.241, 5.251], [6.392, 7.662, 23.323], [6.425, 2.424, 20.056], [10.348, 5.924, 23.696], [4.01, 5.67, 20.075], [3.13, 7.777, 16.42], [9.254, 2.304, 20.112], [2.29, 9.42, 23.744], [5.095, 9.411, 23.693], [2.608, 4.165, 21.92], [10.389, 4.176, 21.733], [9.003, 9.386, 20.145], [6.878, 4.907, 16.11], [2.29, 5.914, 23.738], [7.864, 0.666, 21.932], [6.39, 0.663, 23.32], [7.536, 9.416, 23.749], [5.822, 4.174, 19.457], [10.395, 0.667, 21.736], [4.672, 0.677, 18.475], [10.34, 2.427, 23.687], [2.614, 0.665, 21.928], [8.092, 7.646, 17.319], [5.145, 7.657, 21.735], [7.867, 7.67, 21.939], [1.117, 4.525, 16.265], [9.474, 5.606, 16.276], [6.447, 8.899, 19.68], [5.138, 4.162, 21.727], [2.284, 2.419, 23.738], [3.778, 9.466, 20.167], [6.121, 0.512, 19.72], [1.189, 3.041, 19.774], [4.697, 4.086, 15.797], [10.397, 7.681, 21.744], [1.187, 5.644, 19.947], [7.861, 4.171, 21.926], [3.728, 5.914, 22.21], [7.531, 2.416, 23.738], [8.979, 5.92, 22.223], [1.141, 4.168, 23.316], [4.719, 7.663, 19.465], [5.144, 0.658, 21.732], [4.939, 8.058, 17.473], [5.093, 5.907, 23.688], [6.331, 6.784, 16.626], [2.453, 4.45, 18.027], [8.073, 7.65, 19.324], [1.205, 7.808, 19.762], [5.089, 2.415, 23.685], [4.391, 6.088, 15.936], [1.148, 9.971, 19.609], [1.146, 7.67, 23.326], [1.141, 0.669, 23.321], [6.477, 7.901, 15.034], [3.73, 9.415, 22.215], [7.536, 5.913, 23.747], [8.974, 2.42, 22.213], [2.338, 7.868, 14.321], [10.346, 9.428, 23.707], [3.725, 2.416, 22.209], [1.7, 0.338, 14.657], [7.891, 4.18, 18.575], [7.818, 0.582, 18.527], [9.866, 0.497, 19.431], [6.351, 6.354, 18.963], [6.386, 4.164, 23.315], [2.923, 0.788, 19.35], [8.983, 9.42, 22.227], [2.615, 7.668, 21.931], [9.848, 4.184, 19.592], [3.584, 2.626, 20.088], [8.915, 5.971, 20.158], [2.273, 9.572, 13.628], [10.28, 3.794, 17.687], [10.005, 7.967, 14.97], [9.766, 0.359, 17.16], [5.84, 9.541, 14.951], [2.368, 4.264, 19.646], [8.071, 2.3, 16.438], [2.77, 7.601, 18.603], [7.118, 10.433, 16.008], [10.207, 7.666, 18.553], [5.369, 3.191, 14.076], [8.13, 8.73, 12.222], [1.563, 9.144, 16.765], [5.412, 3.566, 12.29], [3.247, 10.186, 12.276], [1.688, 3.07, 13.088], [4.058, 9.372, 15.304], [10.012, 7.234, 16.65], [1.938, 1.237, 17.663], [1.086, 0.266, 16.433], [0.906, 9.119, 12.84], [0.554, 7.263, 13.702], [10.055, 6.91, 12.223], [8.392, 4.035, 16.837], [0.837, 5.405, 14.08]]}, "structure_after_r2SCAN": {"cell_angstrom": [10.5, 10.5, 29.0], "elements": "O Si O O O O O O Si Si O O O Si O O O Si O O Si O O O Si Si O Si Si Si Si O O O O O O Si Si O Si O Si O O O O O Si Si O O O Si O O O Si O O Si O Si O O Si Si O O O O O Hf O O O Hf O O O O O O O O O Hf O Hf O O O O O O O Hf O O O O O Hf O Hf O O O Hf O Hf Hf Hf O O O Hf O Hf Hf O O O Hf Hf O Hf O Hf O O Hf O O O Hf O Hf Hf Hf O Hf O O V O O O Ti V O O O O O O O Ti O O O Ti O Ti O Ti O Ti O", "tags": "1100001100011111010100011011000110001000100101011100010010010101011010002121112222112222121221221112211112122222121211112112212221221111121221111111111111111111111111111", "positions_angstrom": [[1.299, 6.419, 16.382], [0.718, 1.174, 9.298], [7.84, 9.416, 5.718], [8.157, 5.403, 7.508], [1.144, 0.239, 5.965], [3.814, 4.537, 5.706], [6.257, 9.031, 10.48], [6.832, 0.877, 9.668], [5.002, 1.686, 6.241], [2.759, 5.348, 6.668], [5.724, 2.92, 5.495], [3.11, 2.031, 11.142], [4.274, 0.034, 9.765], [3.105, 0.444, 10.812], [6.609, 4.81, 12.145], [5.822, 7.28, 12.19], [7.448, 3.324, 9.016], [8.981, 7.614, 11.261], [1.737, 1.59, 8.087], [1.62, 0.186, 10.234], [8.158, 5.497, 5.88], [0.932, 2.723, 5.767], [3.029, 6.828, 6.087], [9.514, 4.782, 9.852], [8.132, 0.625, 16.798], [9.995, 9.21, 8.771], [9.786, 8.486, 10.176], [10.455, 3.848, 10.767], [6.322, 9.556, 6.284], [4.019, 7.942, 6.702], [8.679, 4.283, 8.558], [5.386, 5.744, 10.017], [7.833, 6.636, 10.619], [1.177, 5.092, 6.567], [6.14, 9.698, 7.902], [0.122, 8.522, 5.722], [5.043, 3.564, 17.614], [4.744, 5.787, 8.564], [5.435, 4.437, 5.949], [9.903, 0.354, 8.82], [6.412, 6.12, 11.222], [5.652, 0.36, 5.624], [0.051, 3.935, 6.345], [3.771, 4.326, 12.176], [9.838, 3.474, 7.74], [5.455, 2.824, 10.503], [8.956, 8.503, 7.758], [9.807, 3.79, 12.267], [0.316, 3.72, 13.531], [6.231, 2.298, 9.191], [4.578, 7.365, 8.139], [5.369, 8.294, 5.871], [9.338, 4.465, 5.391], [6.538, 8.74, 12.043], [8.583, 6.984, 5.48], [2.973, 9.179, 6.612], [0.087, 2.356, 10.178], [1.333, 9.26, 6.569], [5.412, 1.902, 7.786], [1.515, 4.33, 10.855], [9.041, 8.372, 6.136], [2.754, 3.565, 15.496], [1.845, 1.586, 6.468], [5.984, 9.818, 13.104], [5.596, 4.886, 7.512], [2.516, 3.406, 11.763], [5.834, 10.135, 9.418], [3.397, 1.702, 6.058], [10.356, 3.152, 14.956], [3.217, 5.222, 8.251], [0.969, 8.95, 8.126], [6.674, 5.241, 5.251], [6.328, 7.48, 23.165], [6.389, 2.266, 19.926], [10.284, 5.741, 23.538], [3.957, 5.483, 19.921], [3.104, 7.626, 16.268], [9.208, 2.138, 19.963], [2.226, 9.237, 23.585], [5.031, 9.228, 23.534], [2.545, 3.982, 21.761], [10.325, 3.993, 21.575], [8.974, 9.211, 19.994], [6.824, 4.753, 15.967], [2.227, 5.731, 23.579], [7.8, 0.483, 21.774], [6.326, 0.48, 23.161], [7.472, 9.233, 23.591], [5.787, 4.013, 19.317], [10.331, 0.484, 21.578], [4.678, 0.477, 18.353], [10.276, 2.244, 23.529], [2.55, 0.482, 21.77], [8.037, 7.502, 17.186], [5.081, 7.474, 21.576], [7.803, 7.487, 21.78], [1.096, 4.4, 16.13], [9.397, 5.481, 16.09], [6.407, 8.732, 19.555], [5.074, 3.979, 21.568], [2.22, 2.236, 23.58], [3.687, 9.259, 20.012], [6.129, 0.351, 19.594], [1.142, 2.872, 19.594], [4.645, 3.927, 15.676], [10.333, 7.498, 21.585], [1.158, 5.492, 19.826], [7.797, 3.988, 21.768], [3.665, 5.731, 22.052], [7.468, 2.233, 23.58], [8.915, 5.737, 22.064], [1.077, 3.985, 23.158], [4.665, 7.497, 19.308], [5.08, 0.476, 21.573], [4.91, 7.918, 17.332], [5.03, 5.724, 23.53], [6.285, 6.635, 16.482], [2.393, 4.34, 17.882], [8.026, 7.48, 19.179], [1.17, 7.662, 19.6], [5.026, 2.232, 23.527], [4.348, 5.934, 15.815], [1.12, 9.834, 19.416], [1.083, 7.487, 23.168], [1.077, 0.486, 23.163], [6.434, 7.763, 14.9], [3.666, 9.232, 22.057], [7.472, 5.73, 23.589], [8.91, 2.237, 22.055], [2.35, 7.691, 14.181], [10.282, 9.245, 23.549], [3.661, 2.233, 22.05], [1.685, 0.2, 14.5], [7.847, 4.025, 18.419], [7.812, 0.424, 18.394], [9.832, 0.331, 19.3], [6.307, 6.192, 18.819], [6.323, 3.981, 23.156], [2.909, 0.626, 19.159], [8.919, 9.237, 22.069], [2.551, 7.485, 21.773], [9.783, 4.013, 19.435], [3.531, 2.445, 19.934], [8.87, 5.804, 20.005], [2.296, 9.416, 13.516], [10.236, 3.702, 17.543], [10.008, 7.855, 14.822], [9.772, 0.238, 17.028], [5.812, 9.413, 14.875], [2.299, 4.117, 19.493], [8.049, 2.148, 16.305], [2.724, 7.411, 18.441], [7.139, 10.258, 15.905], [10.178, 7.5, 18.396], [5.348, 3.01, 14.004], [8.149, 8.619, 12.234], [1.56, 9.025, 16.624], [5.387, 3.498, 12.25], [3.283, 10.073, 12.205], [1.619, 2.908, 13.009], [4.01, 9.229, 15.172], [9.95, 7.089, 16.488], [1.994, 1.112, 17.463], [1.09, 0.142, 16.271], [0.947, 8.955, 12.702], [0.568, 7.105, 13.594], [10.064, 6.773, 12.116], [8.348, 3.896, 16.673], [0.825, 5.241, 13.997]]}, "run_times": ["melt and quench of 2 cells with the learned potential PET-MAD, 64 runs (169 atoms): 1,965 to 6,290 s each on 4 vCPUs (AMD EPYC, Intel Xeon).", "r²SCAN relaxation, 128 runs (169 atoms): 113 to 1,026 s each on 16 vCPUs (AMD EPYC, Intel Xeon).", "HSE06 single point, 4 runs (169 atoms): 698 to 1,092 s each on 16 vCPUs (AMD EPYC, Intel Xeon)."]}